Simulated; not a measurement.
{"what": "The least recoil energy that knocks Ni off a surface, as in sputtering and in the ion step of plasma atomic layer etching", "surface": "bare NiAl(110)", "kick": "It's given to the Ni atom, along the outward normal.", "series": "Other records change the material, its ending, the modifier, its coverage, the kicked atoms or the angle.", "method": "Born–Oppenheimer molecular dynamics in plane-wave PAW DFT, with r²SCAN in VASP, a cutoff of 400 eV and no dipole correction. It has a shifted 2×2 mesh, Gaussian smearing of 0.2 eV, whose free energy it follows, and the PAW files Al and Ni.", "search": "The kicked atoms are given one common velocity, and the rest start still, at 0 K. Velocity Verlet moves them on VASP's forces, with no thermostat and a time step that keeps each move under about 0.1 Å. As bonds stretch, the electrons are solved again from spin-polarised starts, and a lower state is taken. A trial near the threshold then goes back to about where that state became the lower. The energy that it still gains is added to the outward motion of the kicked atoms and their ligands. A trial ends once the leading atom has turned back, or has come clear, with whatever it carries, by 2.5 Å more than the covalent radii's sum and at least 4 Å, or by 0.8 Å less once it's over the whole slab and pulled by under 0.2 eV/Å. One that does neither in 1.6 ps or 700 steps, or that nears the slab's next image, counts as not leaving. One that is clear counts as leaving if it has energy to spare. That is its kinetic energy along the normal, less the binding that remains and the numerical drift of the total energy, of which a hot molecule, or one with atoms that weren't kicked, is charged only its rise's share. The binding comes from the slab and the fragment calculated apart, each neutral and as it stands. Kicks are tried until one that takes it off and one that doesn't lie within 6%. That assumes that a stronger kick never does less, which can fail where the atom runs into others or can take them with it. Where that seemed likely, a weaker kick was tried too.", "limits": "This is one site and one direction, and counts only the first flight. What leaves is taken to be neutral, and the electrons stay in their lowest state that was found. Their total spin is free to change, which a real flight may be too quick for, and would then cost more. There are no vibrations, which would spread the threshold, and no spin–orbit coupling, which would lower it for a heavy open-shell atom. It isn't the ion energy at which sputtering begins, since an ion passes on only part of its energy, and that has to be turned outwards.", "check_against_measurements": "Three thresholds in r²SCAN were checked against electron-beam damage. A threshold's largest part is the energy to free an atom, which was checked by 24 elements' cohesive energies, without zero-point or spin–orbit terms. In r²SCAN those are a mean of 0.36 eV (6%) off, and the differences between elements 0.51 eV (25%), of which 94% have the right sign. The three thresholds meet the marks that were set beforehand, and those differences miss theirs, of 20%. Neither check has a surface of this sort, so it's unchecked.", "slab": "Al₃₂Ni₃₂, over 92 Å². The slab was cut from the bulk crystal, with 4 atomic layers. The lowest 2 are held at the bulk's places. Its lattice is r²SCAN+rVV10's, from our DFT code. Its free atoms were relaxed in r²SCAN in VASP, to a largest force of 0.02 eV/Å. The relaxation was local, and in this one cell, so it can miss a reconstruction of the real face.", "threshold_in_r²SCAN": {"eV": 6.06, "between_eV": [5.902, 6.227], "found": "as the middle of those two kicks, to within 2.7%", "the_Ni_leaves_just_above_it_as": "Ni", "ratio_to_the_frozen_removal_energy": 1.02}, "the_kicked_atoms": {"about": "In r²SCAN, before the kick. Bonds are judged by distance, up to 1.25 times the covalent radii's sum, but none is counted between a compound's cations, and only one for an H on a non-metal. Bader's charges scatter by about 0.1 e between like atoms.", "kicked_mass_Da": 58.7, "depth_of_the_Ni_under_the_highest_atom_Å": 0.17, "bonds_to_the_rest_Å": {"Ni–Ni": [2.81, 2.81, 2.86, 2.86], "Ni–Al": [2.39, 2.39, 2.48, 2.48, 2.48, 2.48]}, "Bader_charges_e": {"the_kicked_Ni": -1.71, "mean_of_the_atoms_that_hold_it": {"Al": 1.6, "Ni": -1.7}}}, "frozen_removal_energy": {"about": "The energy to take the kicked atoms far away with every atom frozen, theirs and the slab's, as single points on the r²SCAN structure. The slab and the free atoms are each neutral, and each the lowest that a few starting spins led to. The other methods start from r²SCAN's electronic states, and only rVV10 has long-range dispersion. Nothing relaxes, so it's more than a desorption energy.", "eV": {"r²SCAN": 5.96, "r²SCAN+rVV10": 6.17, "PBEsol": 6.77, "RPBE": 5.38}, "the_methods": "agree that it costs energy", "spread_eV": 1.39, "spread_%_of_r²SCAN's": 23.2, "moments_in_r²SCAN_μB": {"free Ni": 2, "the slab that is left": 0.0}}, "trials_in_r²SCAN": [{"kick_eV": 5.902, "outcome": "the Ni turned back", "after_fs": 285, "steps_calculated": 84, "highest_rise_Å": 3.73, "gained_by_changes_of_spin_state_eV": 0.02, "drift_of_the_total_energy_%_of_the_kick": -0.1}, {"kick_eV": 6.227, "outcome": "Ni leaves", "after_fs": 215, "steps_calculated": 66, "highest_rise_Å": 4.29, "kinetic_energy_along_the_normal_eV": 0.13, "binding_that_remains_eV": 0.16, "spare_eV": 0.01, "gained_by_changes_of_spin_state_eV": 0.06, "drift_of_the_total_energy_%_of_the_kick": -0.6}, {"kick_eV": 6.569, "outcome": "Ni leaves", "after_fs": 180, "steps_calculated": 58, "highest_rise_Å": 4.36, "kinetic_energy_along_the_normal_eV": 0.42, "binding_that_remains_eV": 0.13, "spare_eV": 0.33, "gained_by_changes_of_spin_state_eV": 0.03, "drift_of_the_total_energy_%_of_the_kick": -0.7}, {"kick_eV": 8.647, "outcome": "Ni leaves", "after_fs": 119, "steps_calculated": 51, "highest_rise_Å": 4.54, "kinetic_energy_along_the_normal_eV": 2.5, "binding_that_remains_eV": 0.12, "spare_eV": 2.42, "gained_by_changes_of_spin_state_eV": 0.07, "drift_of_the_total_energy_%_of_the_kick": -0.4}], "the_slowest_flight_that_left": {"about": "In r²SCAN, after the kick of 6.227 eV. The rise, the kinetic energy and the pull are along the normal, for the centre of mass of the kicked atoms with any ligands that hung on them, less any that have broken away. Their moment is that within the PAW spheres, which hold only part of it.", "columns": ["fs", "rise_Å", "kinetic_energy_eV", "the_cell's_potential_energy_eV", "pull_back_eV_per_Å", "moment_μB"], "rows": [[13.19, 0.58, 5.52, 0.71, 1.75, 0.0], [24.08, 1.03, 4.71, 1.44, 1.69, 0.0], [38.38, 1.56, 3.82, 2.28, 1.89, 0.9], [51.74, 2.01, 2.9, 3.19, 2.25, 0.99], [71.09, 2.54, 1.74, 4.38, 2.06, 1.07], [94.34, 3.01, 0.93, 5.18, 1.34, 1.4], [129.4, 3.52, 0.45, 5.57, 0.68, 1.58], [180.05, 4.03, 0.21, 5.76, 0.35, 1.58]], "hardest_pull_eV_per_Å": 2.31, "at_a_rise_of_Å": 2.1, "as_Ni_comes_clear": {"angle_from_the_normal_deg": 2, "kinetic_energy_of_its_sideways_motion_eV": 0.0, "kinetic_energy_of_the_slab_eV": 0.21, "largest_move_of_an_atom_of_the_slab_Å": 0.17}}, "least_energy_of_a_particle_that_could_give_the_kick": {"about": "By the kinematics of one elastic head-on collision, from the r²SCAN threshold. They hold only for one direct hit from behind the atom, as by an electron that has crossed a thin foil, and aren't thresholds for a plasma's ions.", "an_ion_eV": {"He": 25.4, "Ne": 7.96, "Ar": 6.29, "Kr": 6.26, "Xe": 7.1}, "an_electron_keV": 142.0}, "tests_of_the_method": {"The frozen removal energy in r²SCAN on a Γ-centred 3×3 mesh": {"eV": 5.95, "difference_eV": -0.01, "difference_%": -0.2}}, "structure": {"about": "In Å, with atoms counted from 0.", "cell": [[11.43, 0.0, 0.0], [-5.715, 8.082, 0.0], [0.0, 0.0, 20.1]], "symbols": ["Ni", "Ni", "Ni", "Ni", "Ni", "Ni", "Ni", "Ni", "Al", "Al", "Al", "Al", "Al", "Al", "Al", "Al", "Ni", "Ni", "Ni", "Ni", "Ni", "Ni", "Ni", "Ni", "Al", "Al", "Al", "Al", "Al", "Al", "Al", "Al", "Ni", "Ni", "Ni", "Ni", "Ni", "Ni", "Ni", "Ni", "Al", "Al", "Al", "Al", "Al", "Al", "Al", "Al", "Ni", "Ni", "Ni", "Ni", "Ni", "Ni", "Ni", "Ni", "Al", "Al", "Al", "Al", "Al", "Al", "Al", "Al"], "positions": [[-2.858, 6.062, 2.0], [0.0, 2.021, 2.0], [0.0, 6.062, 2.0], [2.858, 2.021, 2.0], [2.858, 6.062, 2.0], [5.715, 2.021, 2.0], [5.715, 6.062, 2.0], [8.572, 2.021, 2.0], [4.286, 0.0, 2.0], [1.429, 4.041, 2.0], [7.144, 0.0, 2.0], [4.286, 4.041, 2.0], [10.001, 0.0, 2.0], [7.144, 4.041, 2.0], [1.429, 0.0, 2.0], [-1.429, 4.041, 2.0], [2.858, 0.0, 4.021], [0.0, 4.041, 4.021], [5.715, 0.0, 4.021], [2.858, 4.041, 4.021], [8.572, 0.0, 4.021], [5.715, 4.041, 4.021], [0.0, 0.0, 4.021], [-2.858, 4.041, 4.021], [4.286, 2.021, 4.021], [1.429, 6.062, 4.021], [7.144, 2.021, 4.021], [4.286, 6.062, 4.021], [-1.429, 2.021, 4.021], [-4.286, 6.062, 4.021], [1.429, 2.021, 4.021], [-1.429, 6.062, 4.021], [2.858, 2.021, 6.019], [0.001, 6.061, 6.019], [5.716, 2.021, 6.019], [2.857, 6.06, 6.019], [8.573, 2.02, 6.019], [5.715, 6.062, 6.019], [-0.001, 2.02, 6.019], [-2.858, 6.063, 6.018], [4.286, 4.041, 6.055], [7.143, 0.001, 6.056], [7.144, 4.041, 6.055], [10.001, 0.0, 6.056], [-1.429, 4.042, 6.055], [1.428, 0.0, 6.055], [1.429, 4.04, 6.055], [4.286, 0.0, 6.056], [2.857, 4.04, 7.974], [5.714, 0.0, 7.974], [5.715, 4.042, 7.973], [8.571, -0.001, 7.974], [-2.856, 4.042, 7.973], [0.0, 0.0, 7.973], [0.0, 4.041, 7.973], [-2.859, 8.082, 7.973], [4.286, 6.061, 8.145], [7.144, 2.021, 8.145], [-4.286, 6.062, 8.145], [-1.429, 2.02, 8.145], [-1.428, 6.062, 8.145], [1.428, 2.02, 8.145], [1.429, 6.061, 8.146], [4.286, 2.021, 8.146]], "held_atoms": [0, 1, 2, 3, 4, 5, 6, 7, 8, 9, 10, 11, 12, 13, 14, 15, 16, 17, 18, 19, 20, 21, 22, 23, 24, 25, 26, 27, 28, 29, 30, 31], "kicked_atoms": [48], "direction_of_the_kick": [0, 0, 1], "moves_of_over_0.2_Å_by_the_end_of_the_trial_at_6.227_eV": {"Ni 48": [0.0, -0.02, 4.29]}}, "run_times": ["r²SCAN relaxation in VASP (64 atoms): 1,188 s on 32 vCPUs (Intel Xeon).", "single point in VASP (r²SCAN), 7 runs (63 to 64 atoms): 120 to 647 s each on 32 vCPUs (AMD EPYC, Intel Xeon).", "single points of a free atom or molecule in VASP, in several spin states (r²SCAN) (1 atoms): 456 s on 16 vCPUs (AMD EPYC).", "a leg of a r²SCAN trajectory in VASP, 17 runs (64 atoms): 1,897 to 7,336 s each on 32 vCPUs (AMD EPYC, Intel Xeon).", "single points in VASP (r²SCAN, r²SCAN+rVV10, PBEsol, RPBE), 2 runs (63 to 64 atoms): 220 to 256 s each on 32 vCPUs (AMD EPYC, Intel Xeon).", "single points of a free atom or molecule in VASP, in several spin states (r²SCAN, r²SCAN+rVV10, PBEsol, RPBE) (1 atoms): 834 s on 16 vCPUs (AMD EPYC).", "r²SCAN single point in VASP, with Bader's charges by critic2 (64 atoms): 175 s on 32 vCPUs (Intel Xeon)."]}